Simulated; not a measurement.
{"formula": "MnNi12Sn3", "space_group": "P4/mmm", "property": "Bader charges", "method": {"name": "r²SCAN, with Bader's analysis of the density", "program": "our DFT code", "known_error": "In our tests on over 100 crystals, our DFT code's and VASP's mean charges of an element differed by 0.01 e in the median, and by about 0.3 e at most, in perchlorates, where our DFT code's match a calculation with all the electrons."}, "notes": ["A Bader charge is not an oxidation state: in a salt it's usually smaller, and in an alloy it also counts how the atoms share the space.", "Our own script averages the atoms' charges, and gives any maximum of the density on a bond between two like atoms of a non-metal or metalloid to those atoms.", "Electrons between the atoms, as in an electride, count as an atom's unless the density has a maximum there.", "The values leave out spin–orbit coupling.", "The remaining notes are on the crystal's structure and ground state.", "r²SCAN can give a metal moments that are too large, or that the real one lacks, and can choose the wrong order."], "caution": "The crystal's structure or ground state is in some doubt; see the notes after the results.", "values": {"mean_charges_e": {"Mn": 0.69, "Ni": -0.2, "Sn": 0.57}, "mean_basin_volumes_Å3": {"Mn": 10.2, "Ni": 11.8, "Sn": 14.7}}, "structure": {"cell": {"a": 3.665, "c": 14.566}, "sites": [["Mn", "1a", 0, 0, 0], ["Ni", "1c", 0.5, 0.5, 0], ["Ni", "1d", 0.5, 0.5, 0.5], ["Ni", "2h", 0.5, 0.5, 0.2466], ["Ni", "4i", 0, 0.5, 0.1165], ["Ni", "4i", 0, 0.5, 0.3722], ["Sn", "1b", 0, 0, 0.5], ["Sn", "2g", 0, 0, 0.2439]], "relaxed_in": "r²SCAN", "starting_structure": "a calculated one from the Alexandria database"}, "ground_state": {"method": "r²SCAN", "program": "our DFT code", "energy_above_hull_meV_per_atom": 19, "magnetic_order": "ferromagnetic", "kind_of_order_is_decided_in_this_method": false}, "notes_on_the_results": {"notes": ["The remaining notes are on the crystal's structure and ground state.", "The magnetic order is undecided, since the lowest states are too close to rank with confidence."]}, "run_times": {"this_property": ["Our DFT code, r²SCAN single point with Bader charges (16 atoms, 1,296 k-points, spin-polarised): 3.1 min on 16 vCPUs (Intel Xeon)."]}}